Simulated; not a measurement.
{"formula": "BiAuSe", "space_group": "P3m1", "property": "band gap", "method": {"name": "HSE06, without phonons or spin–orbit coupling, but for the values that name the coupling", "program": "dft", "known_error": "In our tests HSE06 closed several narrow gaps, of up to 0.3 eV, and an optical one of 0.75 eV. A zero can also be false where the real crystal has a lower symmetry."}, "notes": ["The calculation keeps the crystal's symmetry, so it could miss a gap that needs orbitals or charges to order, or atoms to pair."], "values": {"band_gap_eV": 0.0, "band_gap_with_spin_orbit_eV": 0.0}, "structure": {"cell": {"a": 4.061, "c": 5.06}, "sites": [["Bi", "1a", 0, 0, 0], ["Au", "1b", "1/3", "2/3", 0.3203], ["Se", "1c", "2/3", "1/3", 0.6032]], "relaxed_in": "r²SCAN+rVV10", "starting_structure": "a calculated one from the Alexandria database"}, "ground_state": {"method": "r²SCAN+rVV10", "program": "dft", "energy_above_hull_meV_per_atom": 93, "band_gap_eV": 0.0, "band_gap_with_spin_orbit_eV": 0.0, "magnetic_order": "none"}, "notes_on_the_results": {"notes": ["When HSE06 is made self-consistent with spin–orbit coupling, there is still no gap."]}, "run_times": {"this_property": ["HSE06 single point with band energies (3 atoms, 288 k-points, bands at 3 k-points): 20 s on 16 vCPUs (AMD EPYC).", "r²SCAN+SOC single point with band energies (3 atoms, 448 k-points, with a search for the band edges over many further k-points): 35 s on 4 vCPUs (Intel Xeon).", "HSE06+SOC single point with band energies (3 atoms, 288 k-points, bands at 1 k-point): 65 s on 16 vCPUs (AMD EPYC).", "r²SCAN single point, 2 runs (3 atoms): 7 s (144 k-points) and 16 s (3,328 k-points) on 4 vCPUs.", "r²SCAN single point with band energies (3 atoms, 800 k-points, bands at 359 k-points): 21 s on 4 vCPUs (Intel Xeon).", "Together these used 28 vCPU-minutes."]}}